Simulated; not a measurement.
{"formula": "KCoF3", "space_group": "Pm-3m", "property": "a calculation that gave no result", "of": "the optical frequencies, with the atoms that move in each", "method": {"name": "lattice dynamics at Γ, starting from the crystal as relaxed in rev-vdW-DF2", "program": "VASP 6.6.1", "in_general": "The harmonic frequencies at the zone centre of the primitive cell are calculated in the ground state's own method and magnetic order, for a metal or an insulator. They leave out the longitudinal shift, anharmonicity and the rest of the zone, so they can't show that a crystal is stable. Against 15 or more crystals' measurements, r²SCAN's and HSE06's highest frequency was typically 2 or 3% off, more if soft. Our DFT code gives the force constants, or VASP the forces on displaced atoms, from which our own scripts take them. The scripts impose the crystal's symmetry and the acoustic sum rule, and find the modes."}, "notes": ["Its times may leave out other runs that it had begun."], "structure": {"cell": {"a": 4.067}, "sites": [["K", "1a", 0, 0, 0], ["Co", "1b", 0.5, 0.5, 0.5], ["F", "3c", 0, 0.5, 0.5]], "relaxed_in": "rev-vdW-DF2", "starting_structure": "a measured one from the Crystallography Open Database"}, "notes_on_the_results": {"notes": ["VASP's electrons settled in a metallic state, which needn't be their lowest."]}, "run_times": {"this_calculation": ["VASP, rev-vdW-DF2 forces in one displaced cell for Γ phonons, 2 runs (10 atoms, 7×7×7 k-mesh, spin-polarised): 7.7 to 9.4 min each on 16 vCPUs (AMD EPYC).", "VASP, rev-vdW-DF2 forces in one displaced cell for Γ phonons, unfinished (10 atoms, 7×7×7 k-mesh, spin-polarised): 1.7 h on 16 vCPUs (AMD EPYC).", "Together these used 31 vCPU-hours."]}}